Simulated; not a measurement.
{"formula": "Cs2NbIBr5", "space_group": "I4mm", "property": "relaxed structure and formation energy", "method": {"name": "r²SCAN+rVV10", "program": "dft"}, "notes": ["A learned potential took the relaxation's first steps, and DFT finished it. No distortion of lower symmetry was looked for, except any that an order of spins or orbitals brings, so the crystal may be unstable against one.", "The values with spin–orbit coupling rest on a further run, with no atom moved and the spins started along c. All the others leave it out.", "The hull is built from a list of measured and predicted phases of these elements, in the same method. Most of those were relaxed by a learned potential and then loosely by DFT, which in a few left the potential's cell as it was.", "In our tests the cohesive energies of 22 transition metals missed by 0.4 eV per atom on average, and a compound carries its elements' errors in proportion.", "A label such as Br1 counts that element's sites, in the structure's order.", "The formation energy is relative to bcc Cs, bcc Nb, solid I₂ and solid Br₂.", "Our list of phases has no other structure of this formula, so none was compared.", "Without a U, the gap in r²SCAN+rVV10 of a compound with moments on an open d shell can be several times too narrow.", "r²SCAN+rVV10 can choose the wrong magnetic order, or give one to a crystal that really has none."], "caution": "Some of these results are doubtful; see the notes after them.", "structure": {"cell": {"a": 7.657, "c": 10.942}, "sites": [["Cs", "4b", 0, 0.5, 0], ["Nb", "2a", 0, 0, 0.2487], ["I", "2a", 0, 0, 0.5062], ["Br", "2a", 0, 0, 0.0107], ["Br", "8c", 0.2379, 0.2379, 0.2509]], "relaxed_in": "r²SCAN+rVV10", "before_relaxation": {"source": "a calculated one from the Alexandria database", "space_group": "I4mm", "cell": {"a": 7.957, "c": 11.211}, "sites": [["Cs", "4b", 0, 0.5, 0], ["Nb", "2a", 0, 0, 0.2489], ["I", "2a", 0, 0, 0.502], ["Br", "2a", 0, 0, 0.0162], ["Br", "8c", 0.231, 0.231, 0.2506]]}}, "values": {"formation_energy_eV_per_atom": -1.517, "energy_above_hull_meV_per_atom": 5, "cohesive_energy_eV_per_atom": 3.43, "band_gap_eV": 0.16, "gap_is_direct": true, "least_direct_gap_eV": 0.16, "density_g_per_cm3": 4.58, "volume_Å3_per_atom": 35.64, "magnetic_order": "ferromagnetic", "kind_of_order_is_decided_in_this_method": false, "net_moment_μB_per_formula_unit": 1.0, "formation_energy_with_spin_orbit_eV_per_atom": -1.513, "band_gap_with_spin_orbit_eV": 0.16, "dimensions_of_bonding": 3, "is_polar": true, "nearest_neighbours_Å": {"Nb–Br": 2.58, "Nb–I": 2.82, "Cs–I": 3.83}, "neighbours": {"Cs": "2 I at 3.83 Å and 10 Br (2 at 3.83, 4 at 3.84 and 4 at 3.86 Å) [CsI₂Br₁₀ cuboctahedron]", "Nb": "5 Br (4 at 2.58 and 1 at 2.60 Å) and 1 I at 2.82 Å [NbBr₅I octahedron]", "I": "1 Nb at 2.82 Å and 4 Cs at 3.83 Å", "Br1": "1 Nb at 2.60 Å and 4 Cs at 3.83 Å", "Br2": "1 Nb at 2.58 Å and 4 Cs (2 at 3.84 and 2 at 3.86 Å)"}, "lowest_mixture_of_other_formulas": [{"formula": "Cs2NbBr6", "space_group": "Fm-3m", "share_of_atoms": 0.833, "formation_energy_eV_per_atom": -1.593, "structure_is_from": "Alexandria"}, {"formula": "Cs2NbI6", "space_group": "I4/mmm", "share_of_atoms": 0.167, "formation_energy_eV_per_atom": -1.168, "structure_is_from": "Alexandria"}], "energy_above_that_mixture_meV_per_atom": 5}, "notes_on_the_results": {"notes": ["The relaxed crystal is itself among the listed phases, one from Alexandria.", "The magnetic order is undecided, since the lowest states are too close to rank with confidence.", "A distortion to a lower symmetry strains the crystal by up to 0.2% and shifts atoms by up to 0.01 Å, which is averaged out in the structure that is given.", "The band gap is direct, at the zone-boundary point k = (0, 0, 1). Both edges of the gap belong to the majority spin. Here k is in the reciprocal axes of the conventional cell.", "Spin–orbit coupling changes the gap by at most a third, and on average narrows the direct gaps by under a third of the least one, so the bands are taken not to be inverted by it."], "on_the_method": {"known_error": "On compounds with a large volume per atom in our tests, it missed measured formation enthalpies by 0.06 eV per atom and volumes by 1.7% on average. Its competing phases and elements may have used any of our builds. Put on one zero, their energies agreed within 0.13 meV per atom in nine of ten, but about one magnetic run in fifty ended in another state."}}, "run_times": {"relaxation_and_ground_state": ["The learned potential PET-MAD, first guess at the structure, which DFT may not use (9 atoms): 9 s on 4 vCPUs (Intel Xeon).", "r²SCAN+rVV10 single point, 7 runs (9 atoms): from 14 s (3×3×3 k-mesh, spin-polarised) to 37 s (75 k-points, spin-polarised, light settings) on 4 vCPUs (Intel Xeon), summing to 3.1 min.", "r²SCAN+rVV10 single point, 7 runs (18 atoms, spin-polarised): from 8 s (32 k-points, light settings) to 43 s (72 k-points) on 16 vCPUs, summing to 2.3 min.", "r²SCAN+rVV10 relaxation, 7 runs (spin-polarised): from 9 s (9 atoms, 5×5×5 k-mesh, 2 steps) to 33 s (18 atoms, 64 k-points, 2 steps) on 16 vCPUs, summing to 2.2 min.", "r²SCAN+rVV10 single point, 2 runs (spin-polarised, light settings): 38 s (9 atoms, 4×4×4 k-mesh) and 49 s (18 atoms, 32 k-points) on 4 vCPUs (Intel Xeon).", "r²SCAN+rVV10 relaxation (9 atoms, 7×7×7 k-mesh, spin-polarised, 2 steps): 35 s on 16 vCPUs (AMD EPYC).", "r²SCAN+rVV10 single point with band energies, 3 runs (9 atoms, 5×5×5 k-mesh, spin-polarised): from 9 s (bands at 15 k-points) to 18 s (bands at 18 k-points) on 16 vCPUs, summing to 42 s.", "r²SCAN+rVV10 single point with band energies (9 atoms, 48 k-points, bands at 11 k-points, spin-polarised): 40 s on 4 vCPUs (Intel Xeon).", "r²SCAN+rVV10+SOC single point with band energies, 2 runs (9 atoms, 48 k-points): 13 s (with a search for the band edges over many further k-points) and 20 s (bands at 11 k-points) on 16 vCPUs.", "Together these used 2.0 vCPU-hours."]}}